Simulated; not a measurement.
{"formula": "C10H10OS", "space_group": "P-1", "property": "electric field gradients and quadrupole couplings", "method": {"name": "r²SCAN+rVV10", "program": "dft", "known_error": "In our tests on 74 crystals, 83 quadrupole couplings of various elements lay typically 10% from the measured ones, and within 25% four times in five, though small ones can be far off."}, "notes": ["The gradients are for atoms at rest. Vzz is the tensor's principal value of largest size. A coupling is the size of eQVzz/h, for the isotope's tabulated quadrupole moment Q (Stone, IAEA, INDC(NDS)-0833, 2021). A site's number counts its element's sites in the structure's order.", "Our tests had no ²H. Where water or a CH₃, NH₃ or NH₄ group turns, a measured coupling is an average, and can be far smaller.", "The remaining notes are on the crystal's structure and ground state.", "In a crystal of molecules, the gap in r²SCAN+rVV10 was typically 35 to 45% narrower than by G₀W₀ in our tests."], "values": {"sites": {"C1": {"Vzz_1e21_V_per_m2": 3.1, "asymmetry": 0.01}, "C2": {"Vzz_1e21_V_per_m2": 1.89, "asymmetry": 0.25}, "C3": {"Vzz_1e21_V_per_m2": -3.64, "asymmetry": 0.06}, "C4": {"Vzz_1e21_V_per_m2": 4.78, "asymmetry": 0.03}, "C5": {"Vzz_1e21_V_per_m2": -2.14, "asymmetry": 0.3}, "C6": {"Vzz_1e21_V_per_m2": 2.1, "asymmetry": 0.31}, "C7": {"Vzz_1e21_V_per_m2": 2.22, "asymmetry": 0.73}, "C8": {"Vzz_1e21_V_per_m2": 3.16, "asymmetry": 0.09}, "C9": {"Vzz_1e21_V_per_m2": -2.52, "asymmetry": 0.14}, "C10": {"Vzz_1e21_V_per_m2": -2.47, "asymmetry": 0.09}, "H1": {"Vzz_1e21_V_per_m2": 2.89, "asymmetry": 0.06, "isotope": "2H", "quadrupole_coupling_size_MHz": 0.199, "highest_NQR_line_MHz": 0.152}, "H2": {"Vzz_1e21_V_per_m2": 2.78, "asymmetry": 0.09, "isotope": "2H", "quadrupole_coupling_size_MHz": 0.192, "highest_NQR_line_MHz": 0.148}, "H3": {"Vzz_1e21_V_per_m2": 2.68, "asymmetry": 0.02, "isotope": "2H", "quadrupole_coupling_size_MHz": 0.185, "highest_NQR_line_MHz": 0.14}, "H4": {"Vzz_1e21_V_per_m2": 2.69, "asymmetry": 0.08, "isotope": "2H", "quadrupole_coupling_size_MHz": 0.186, "highest_NQR_line_MHz": 0.143}, "H5": {"Vzz_1e21_V_per_m2": 2.91, "asymmetry": 0.08, "isotope": "2H", "quadrupole_coupling_size_MHz": 0.201, "highest_NQR_line_MHz": 0.155}, "H6": {"Vzz_1e21_V_per_m2": 2.68, "asymmetry": 0.08, "isotope": "2H", "quadrupole_coupling_size_MHz": 0.186, "highest_NQR_line_MHz": 0.143}, "H7": {"Vzz_1e21_V_per_m2": 2.68, "asymmetry": 0.03, "isotope": "2H", "quadrupole_coupling_size_MHz": 0.185, "highest_NQR_line_MHz": 0.14}, "H8": {"Vzz_1e21_V_per_m2": 3.0, "asymmetry": 0.0, "isotope": "2H", "quadrupole_coupling_size_MHz": 0.208, "highest_NQR_line_MHz": 0.156}, "H9": {"Vzz_1e21_V_per_m2": 2.86, "asymmetry": 0.07, "isotope": "2H", "quadrupole_coupling_size_MHz": 0.198, "highest_NQR_line_MHz": 0.152}, "H10": {"Vzz_1e21_V_per_m2": 2.88, "asymmetry": 0.05, "isotope": "2H", "quadrupole_coupling_size_MHz": 0.199, "highest_NQR_line_MHz": 0.152}, "O": {"Vzz_1e21_V_per_m2": 17.0, "asymmetry": 0.7, "Vzz_axis": "at 30° to its shortest bond (to C)", "isotope": "17O", "quadrupole_coupling_size_MHz": 10.5, "highest_NQR_line_MHz": 2.92}, "S": {"Vzz_1e21_V_per_m2": -28.4, "asymmetry": 0.56, "isotope": "33S", "quadrupole_coupling_size_MHz": 47.6, "highest_NQR_line_MHz": 25.0}}}, "structure": {"cell": {"a": 6.618, "b": 7.764, "c": 8.409, "alpha": 92.55, "beta": 91.1, "gamma": 95.51}, "sites": [["C", "2i", 0.0205, 0.1345, 0.3315], ["C", "2i", 0.0696, -0.0004, 0.2296], ["C", "2i", 0.0817, 0.1303, 0.8205], ["C", "2i", 0.152, 0.7155, 0.0305], ["C", "2i", 0.1775, 0.8567, 0.6177], ["C", "2i", 0.2812, 0.1221, 0.771], ["C", "2i", 0.2888, 0.5202, 0.62], ["C", "2i", 0.3282, 0.9861, 0.6709], ["C", "2i", 0.4169, 0.3784, 0.1692], ["C", "2i", 0.4503, 0.5739, 0.7341], ["H", "2i", 0.1387, 0.234, 0.3716], ["H", "2i", 0.143, 0.5984, 0.954], ["H", "2i", 0.1474, 0.4778, 0.6781], ["H", "2i", 0.2065, 0.8266, 0.9625], ["H", "2i", 0.2244, 0.9965, 0.1911], ["H", "2i", 0.2543, 0.7019, 0.1317], ["H", "2i", 0.3288, 0.4114, 0.5435], ["H", "2i", 0.2973, 0.3392, 0.0841], ["H", "2i", 0.3965, 0.2247, 0.8102], ["H", "2i", 0.4827, 0.9805, 0.6321], ["O", "2i", 0.0498, 0.2696, 0.9164], ["S", "2i", 0.2379, 0.6894, 0.4822]], "relaxed_in": "r²SCAN+rVV10", "starting_structure": "a measured one from the Crystallography Open Database"}, "ground_state": {"method": "r²SCAN+rVV10", "program": "dft", "energy_above_hull_meV_per_atom": 273, "magnetic_order": "none"}, "notes_on_the_results": {"notes": ["By Löwdin's projections, O's p orbital along the axis of Vzz holds 1.26 electrons, and the two across it 1.73 each on average. These counts move charge from anions to cations, so they compare only between sites with like neighbours, and to about 0.03 electron. In our tests such counts followed large changes of a gradient, but not always those of about 10%.", "The remaining notes are on the crystal's structure and ground state.", "Its volume ends 8% smaller than in the measured structure from which it began. The calculation leaves out thermal and zero-point expansion."]}, "run_times": {"this_property": ["r²SCAN+rVV10 single point with electric field gradients (44 atoms, 96 k-points): 35 s on 16 vCPUs (Intel Xeon).", "r²SCAN+rVV10 single point (44 atoms, 96 k-points): 36 s on 16 vCPUs (Intel Xeon).", "Together these used 19 vCPU-minutes."]}}